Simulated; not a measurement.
{"formula": "KBa2PuO6", "space_group": "P2_1/c", "property": "band gap", "method": {"name": "HSE06, without phonons or spin–orbit coupling", "program": "dft", "known_error": "We have no test on such magnets, and in our tests on four magnetic dioxides of actinides HSE06 missed the measured gap by 0.3 eV on average."}, "notes": ["The least direct gap is taken within one spin.", "Spin–orbit coupling, which is left out, splits a partly filled f shell, and may change this gap markedly.", "Coordinates of k are in the reciprocal axes of the conventional cell.", "The remaining notes are on the crystal's structure and ground state.", "A partly filled 5f shell has several states in r²SCAN, and a calculation can end in one that is up to 0.1 eV per atom above the lowest, with another gap and another ranking of the magnetic orders.", "r²SCAN puts the filled 5f levels of plutonium too high and the empty ones too low, so the real gap may be much wider than r²SCAN's, as it was by 1.5 to 2 eV in our tests of three dioxides.", "r²SCAN can choose the wrong magnetic order, or give one to a crystal that really has none."], "caution": "The crystal's structure or ground state is in some doubt; see the notes after the results.", "values": {"band_gap_eV": 3.49, "gap_type": "indirect, but nearly direct", "valence_top_at": "zone-boundary point k = (0, 0.5, 0)", "conduction_bottom_at": "Γ", "least_direct_gap_eV": 3.51, "least_direct_gap_at": "zone-boundary point k = (0, 0.5, 0)", "band_gap_with_spin_orbit_eV": null}, "structure": {"cell": {"a": 6.22, "b": 6.435, "c": 10.776, "beta": 125}, "sites": [["K", "2a", 0, 0, 0], ["Ba", "4e", 0.2336, 0.0462, 0.7457], ["Pu", "2d", 0.5, 0, 0.5], ["O", "4e", 0.1994, 0.1715, 0.4597], ["O", "4e", 0.266, 0.7476, 0.4318], ["O", "4e", 0.3891, 0.0513, 0.2877]], "relaxed_in": "r²SCAN", "starting_structure": "a calculated one from the Alexandria database"}, "ground_state": {"method": "r²SCAN", "program": "dft", "energy_above_hull_meV_per_atom": 0, "band_gap_eV": 2.29, "band_gap_with_spin_orbit_eV": 1.67, "magnetic_order": "ferromagnetic", "kind_of_order_is_decided_in_this_method": false}, "notes_on_the_results": {"notes": ["Both edges belong to the majority spin.", "HSE06 with spin–orbit coupling isn't set up here for magnets. The change that the coupling makes in r²SCAN would leave a gap of 2.87 eV, but what it does to this partly filled shell there needn't hold in HSE06.", "The remaining notes are on the crystal's structure and ground state.", "The ground state's moments on plutonium are the spins alone, without the orbital moments that spin–orbit coupling brings. The real moments on plutonium, and their order, may be quite different, or they may vanish.", "The magnetic order is undecided, since the lowest states are too close to rank with confidence.", "The gap depends on the order: in r²SCAN and on the same k-points, another state, with opposed spins and no net moment, has a gap that is 0.05 eV wider."]}, "run_times": {"this_property": ["HSE06 single point with band energies, 2 runs (20 atoms, 24 k-points, bands at 7 k-points, spin-polarised): 6.3 to 11 min each on 16 vCPUs (Intel Xeon).", "PBEsol+U single point, 2 runs (20 atoms, 8 k-points, spin-polarised): 23 to 30 s each on 4 vCPUs (Intel Xeon).", "PBEsol+U search for the lowest filling of the orbitals (20 atoms, 8 k-points, spin-polarised, light settings): 2.8 min on 4 vCPUs (Intel Xeon).", "Together these used 4.8 vCPU-hours."]}}